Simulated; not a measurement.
{"formula": "La3Ni4Ga4", "space_group": "I-43m", "property": "magnetic ground state among collinear orders", "method": {"name": "r²SCAN", "program": "dft", "known_error": "On metals of V to Ni other than oxides and halides in our tests, it told rightly whether a magnet has a net moment or is an antiferromagnet in 82 of 96, made strong magnets' net moments 14% too large on average, and gave moments to 13 of 22 that have no magnetic order. Its competing phases and elements may have used any of our builds. Put on one zero, their energies agreed within 0.13 meV per atom in nine of ten, but about one magnetic run in fifty ended in another state."}, "notes": ["The moments are spins alone, and a site's is that within a sphere whose radius is about 0.4 of its atom's shortest bond.", "The polarisation is averaged over about 0.1 eV.", "Moments that are too large can reverse the polarisation's sign, as they do in iron.", "In our tests r²SCAN made most magnetic metals' net moments too large, a few by over half. A weak moment can be several times too large, and even a large one may not be real."], "caution": "Some of these results are doubtful; see the notes after them.", "structure": {"cell": {"a": 7.469}, "sites": [["La", "6b", 0, 0.5, 0.5], ["Ni", "8c", 0.1204, 0.1204, 0.1204], ["Ga", "8c", 0.3031, 0.3031, 0.3031]], "relaxed_in": "r²SCAN", "starting_structure": "a calculated one from the Alexandria database"}, "values": {"magnetic_order": "ferromagnetic", "kind_of_order_is_decided_in_this_method": true, "net_moment_μB_per_formula_unit": 1.26, "magnetisation_T": 0.071, "site_moments_μB": {"La": 0.06, "Ni": 0.25}, "spin_polarisation_at_fermi_level_percent": 66, "list_of_orders": [{"order": "parallel spins", "energy_meV_per_magnetic_atom": 0}, {"order": "spins opposed in half of the Ni–Ni pairs at 4.63 Å", "energy_meV_per_magnetic_atom": 5.9}, {"order": "spins opposed in all of the Ni–Ni pairs at 4.63 Å", "energy_meV_per_magnetic_atom": 6.0}, {"order": "no moments", "energy_meV_per_magnetic_atom": 7.0}]}, "ground_state": {"method": "r²SCAN", "program": "dft", "energy_above_hull_meV_per_atom": 23}, "notes_on_the_results": {"notes": ["By their coarse meshes of k-points, the list's energies can be several meV off.", "DFT often gives a metal weak moments that the real one lacks, so this one's may not be real.", "This is the lowest state found from seven collinear starts. The list's distances and energies, per Ni, are from rougher runs with fewer k-points, on the structure relaxed from parallel spins. With the full k-points, and relaxed only where that promised a gain, the best other state lies 7.5 meV per Ni higher."]}}